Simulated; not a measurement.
{"formula": "Ba2VN3", "space_group": "Cmce", "property": "point defect", "of": {"defect": "interstitial Ba"}, "method": {"name": "r²SCAN supercell at one k-point, searched from several starting structures in PBEsol, relaxed in VASP, given its energies by single points in our DFT code, corrected for its size, and set against HSE06's band edges", "program": "VASP 6.6.1 for the supercells' structures, with our DFT code for their energies, our DFT code for the band edges and the permittivity, and pydefect 0.10.1 for the correction", "known_error": "This sort of defect wasn't checked systematically, but donors' levels deeper than 0.1 eV were 0.4 eV from measured ones on average, and anion vacancies' 0.6 eV; formation energies were 0.5 eV off for Schottky and Frenkel pairs, nearly all in halides, and a like calculation of neutral oxygen vacancies was 0.8 eV off. All those tests but the oxygen vacancies' had VASP's energies for the supercells, and not our DFT code's. The cells weren't relaxed again in our DFT code, which would usually change the energies only slightly."}, "notes": ["Charges from +2 to 0 were calculated, in a supercell of 72 atoms whose images lie 10.6 Å apart. There, at one mean-value k-point, away from Γ, VASP relaxed six defect structures with PBEsol, and then, with r²SCAN, the best at each charge that the defect held. A relaxation stops, often at its first step in the second functional, once it is predicted to gain under 4 meV more in the first or 8 meV in the second, and that gain is counted. One that runs out of steps may have up to 50 meV left. The size correction (after Kumagai and Oba) uses a static permittivity of 18 to 26 by axis.", "Only its likeliest places were calculated, so a lower one may have been missed. Only the nearest neighbours are listed, so longer bonds may be left out. HSE06 often makes so wide a gap too narrow, by a few tenths of an eV or, in the widest, by over 2 eV, so levels may lie further from one edge or both than is given, and one just inside the true gap may be missed. The edges' error also passes into the formation energies of charged states, and of those with a shallow or localised carrier.", "The remaining notes are on the crystal's structure and ground state.", "The gap in r²SCAN is typically 20 to 30% too narrow, by our tests."], "caution": "Some of these results are doubtful; see the notes after them.", "structure": {"cell": {"a": 5.885, "b": 11.576, "c": 12.998}, "sites": [["Ba", "8f", 0, 0.0558, 0.1456], ["Ba", "8f", 0, 0.1411, 0.5775], ["V", "8f", 0, 0.245, 0.3321], ["N", "8e", 0.25, 0.277, 0.25], ["N", "8f", 0, 0.0961, 0.3658], ["N", "8f", 0, 0.1665, 0.9426]], "relaxed_in": "r²SCAN", "starting_structure": "a calculated one from the Materials Project"}, "values": {"host_band_gap_eV": 2.4, "stable_charges": [2, 1, 0], "further_charges_may_be_stable": true, "transition_levels": [{"charges": "+2/+1", "above_valence_band_eV": 2.23, "below_conduction_band_eV": 0.18}, {"charges": "+1/0", "above_valence_band_eV": null, "below_conduction_band_eV": null}], "formation_energy_with_fermi_level_at_valence_band_top_eV": {"+2": -0.61, "+1": 1.61, "0": null}, "formation_energy_with_fermi_level_in_mid_gap_eV": 1.79, "growth_for_these_energies": {"favours_the_defect": "most", "chemical_potentials_from_elements_at_0_K_eV": {"Ba": 0.0}, "in_equilibrium_with": ["elemental Ba"]}, "opposite_growth": {"chemical_potentials_from_elements_at_0_K_eV": {"Ba": -1.51}, "in_equilibrium_with": ["N₂ gas at 1000 K and 1 bar", "solid VN from the Materials Project"], "adds_to_formation_energy_eV": 1.51}, "unpaired_electrons": {"+2": 0, "+1": 1}}, "ground_state": {"method": "r²SCAN", "program": "our DFT code", "energy_above_hull_meV_per_atom": 0, "magnetic_order": "none"}, "notes_on_the_results": {"notes": ["Aligned by the mean electrostatic potential, HSE06's valence-band top lies 0.40 eV below r²SCAN's, and its conduction-band bottom 0.26 eV above r²SCAN's, whose gap is 1.75 eV with the supercell's settings. Unless it is said below, a deep level stays put while those edges move, so its depth changes by that edge's shift.", "The formation energies and levels are from single points in our DFT code with r²SCAN, at the same k-point, on the structures that VASP relaxed: the perfect cell's and the defect's at charges of +2 and +1. The elements' energies are our DFT code's too, as the chemical potentials are. The structures, the spins, the orbitals that decide which states count, the band masses and the relaxation that follows a capture are VASP's. So are r²SCAN's own gap and band edges above.", "The level (+1/0) isn't given: a further electron may well be held like the one before it, but this method can't show how deeply. It isn't known whether the defect can turn negative. At a charge of +1 the electron has a wide orbital made of the band's own states, so that electron's energy is counted from the conduction-band bottom, and moves with it from r²SCAN to HSE06.", "At a charge of +2, it has 4 N at 2.59 to 3.07 Å and 2 Ba at 3.05 Å, and 2 Ba atoms have moved 0.9 Å away from it. At a charge of +1, with one unpaired electron and 68% of the atoms' spin on six V, it has 5 N at 2.61 to 3.17 Å and 2 Ba at 3.03 to 3.07 Å, and 2 Ba atoms have moved 0.9 Å away from it.", "The following capture's numbers are only for information, and aren't settled, since a carrier has a wide orbital, which so small a cell confines. At a charge of +1 the defect can capture a hole from the valence-band top, which frees 2.23 eV. The atoms then move, by 1.3 amu^½ Å in mass-weighted distance, and give 0.24 eV to phonons, so the emission peaks at 1.99 eV. Of that relaxation, 0.16 eV is the correction for the cell's size, mostly for the ions' polarisation beyond it. The motion and its forces are only those within the cell. They relax too little within the cell for the phonons' energy to be told from noise, but by a classical estimate the band is 0.26 eV wide at half its height at 300 K. As it came, that energy is 61 meV, for a Huang–Rhys factor of 3.9, which is only for information. The two states' parabolas cross 4.1 eV up, which is the classical barrier to capture without light. Any error in HSE06's gap passes into these energies.", "These numbers aren't settled, and are only for information. With the Fermi level at the valence-band top, the formation energy came out at 4.00 eV or less at a charge of 0. A bound isn't a run's energy, but that of the next charge with a weakly bound carrier added.", "N₂ is taken as no richer than at 1000 K and 1 bar, and all else is at 0 K. With the Fermi level less than 0.31 eV above the valence-band top its energy is below zero, so it would form until it had pushed the Fermi level back.", "The remaining notes are on the crystal's structure and ground state.", "Learned potentials relaxed some other structures of this formula and put them higher, and DFT didn't calculate them, so one may still be lower."]}, "run_times": {"this_property": ["Our DFT code, r²SCAN single point (24 atoms, 24 k-points): 13 s on 4 vCPUs (AMD EPYC).", "Our DFT code, HSE06 single point with band energies (24 atoms, 24 k-points, bands at 1 k-point): 3.1 min on 16 vCPUs (AMD EPYC).", "Our DFT code, r²SCAN single point with band energies (24 atoms, 75 k-points, bands at 4 k-points): 8 s on 16 vCPUs (AMD EPYC).", "Our DFT code, r²SCAN DFPT Γ-point phonons, permittivity and Born charges with their ground state (24 atoms, 48 k-points, further k-points of its own for the field's response): 1.9 min on 16 vCPUs (AMD EPYC).", "pydefect, finite-size charge corrections, 9 runs: 2 to 4 s each on 4 vCPUs, summing to 20 s.", "Our DFT code, r²SCAN single point, 3 runs (1 k-point): from 27 s (72 atoms) to 1.7 min (73 atoms, spin-polarised, charged cell) on 4 vCPUs (Intel Xeon), summing to 3.2 min.", "Its runs, timed or not, include those on the perfect crystal, and any on an element, but not those behind its hull of competing phases."]}}